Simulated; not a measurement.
{"material": "amorphous Ti₅₉Ba₂₄Ta₁₇ oxide", "family": "optical oxide films and glasses", "design": {"base": "Ti", "second": "Ta", "second_percent": 17, "third": "Ba", "third_percent": 24, "fourth": null, "fourth_percent": 0}, "nominal_atomic_percent": {"Ba": 8.44, "O": 64.85, "Ta": 5.98, "Ti": 20.74}, "method": "One cell of this glass, which learned potentials quenched from the melt and DFT then relaxed. One cell's values scatter about the glass's. Springs kept the hot anions from pairing. So fast a quench leaves more disorder than a real glass has, and the composition may really crystallise or unmix. VASP then calculated the cells in r²SCAN+rVV10 at one k-point, without spin. A cell counts as relaxed if no force is over 0.15 eV/Å. A learned potential proposes how the ions follow a strain or a field, and directions in which it slides are pinned. That can leave one cell's modulus a fifth too high. The moduli are Voigt's averages, an upper bound. Neighbours are counted within 1.32 times the cation's usual distance to its three nearest anions, and their means are over the cations. The mean bond length averages each kind of bond's median. The formation energy is from the elements' crystals and molecules, whose runs had their own cutoff and k-meshes, with no correction. The electrons' responses are plain r²SCAN's. The spectrum is of independent electrons on a finer mesh, with the empty bands raised by HSE06's shift. Tauc's line is fitted where α is 30,000 to 200,000 per cm, and no gap is given where it ends well below the cells' lowest transitions. The index is at 633 nm, from ε∞ in a finite field, with that spectrum's dispersion.", "check_against_measurements": {"summary": "Against measurements on dense films and bulk glasses of oxides and oxynitrides, this method's mean error, and its root-mean-square error in a change, were: density 1% low and 5% (45 cases); Young's modulus 18% low and 21% (29 cases); index 1% high and 3% (34 cases); dielectric constant κ 3% low and 37% (76 cases); Tauc gap 13% low and 23% (31 cases, and 1 with no value). Over amorphous materials of all sorts, they were 1% high and 2% for 50 bond lengths, and 1% high and 13% for 53 coordination numbers. No formation energy or thermal conductivity was compared.", "properties": {"density": {"bar": "met", "least_change_taken_as_resolved": "12%"}, "Young's modulus": {"bar": "missed, with an error in a change of 21% (23% among films), against a bar of 11% and 64% for predicting no change", "least_change_taken_as_resolved": "26%"}, "refractive index": {"bar": "missed, with an error in a change of 4.1% among films, against a bar of 3.5% and 19% for predicting no change", "least_change_taken_as_resolved": "7%"}, "dielectric constant κ": {"bar": "missed, with an error in a change of 37% (45% among films), against a bar of 15% and 90% for predicting no change", "least_change_taken_as_resolved": "57%"}, "Tauc gap": {"bar": "missed, with an error in a change of 23%, against a bar of 9% and 39% for predicting no change", "least_change_taken_as_resolved": "26%"}, "mean bond length": {"bar": "missed, with an error in a change of 2.7% among films, against a bar of 2% and 22% for predicting no change", "least_change_taken_as_resolved": "4%"}, "mean coordination number": {"bar": "missed, with an error in a change of 13% (15% among films), against a bar of 10% and 69% for predicting no change", "least_change_taken_as_resolved": "17%"}}}, "atoms_in_the_cell": {"Ba": 8, "O": 65, "Ta": 6, "Ti": 21}, "density_g_per_cm3": 5.251, "youngs_modulus_gpa": 86.066, "mean_coordination": 6.343, "mean_bond_length_angstrom": 2.243, "formation_energy_ev_per_atom": -3.314, "static_dielectric_constant": 21.913, "refractive_index": 2.163, "tauc_gap_ev": 4.321, "bulk_modulus_gpa": 71.682, "shear_modulus_gpa": 33.105, "electronic_dielectric_constant": 4.462, "hse06_gap_between_levels_at_gamma_ev": 4.371, "failures": [], "structure_from_the_learned_potential": {"cubic_cell_side_angstrom": 11.043, "positions_angstrom": {"Ba": [[10.165, 9.61, 3.563], [8.138, 6.353, 6.326], [7.698, 2.344, 4.086], [10.436, 4.785, 1.875], [3.024, 4.379, 2.906], [5.898, 10.005, 3.607], [5.127, 5.719, 10.124], [10.371, 10.874, 10.857]], "O": [[10.066, 2.176, 2.783], [8.354, 5.027, 3.969], [0.868, 6.676, 3.219], [0.942, 0.24, 2.643], [2.46, 1.526, 6.751], [4.643, 1.348, 9.87], [8.918, 3.84, 8.001], [1.789, 7.755, 6.8], [3.341, 10.793, 4.701], [8.387, 1.639, 6.572], [2.202, 5.571, 5.586], [6.959, 0.757, 8.299], [0.809, 8.551, 1.154], [1.242, 5.062, 7.895], [5.409, 5.295, 3.208], [4.401, 7.355, 8.023], [0.688, 8.939, 9.243], [8.936, 2.096, 10.097], [10.924, 0.816, 5.238], [0.184, 2.852, 7.065], [6.693, 1.626, 0.362], [4.363, 8.424, 5.502], [5.458, 5.91, 5.861], [7.448, 4.016, 1.601], [9.398, 9.852, 7.369], [1.139, 10.141, 6.957], [7.807, 10.172, 10.583], [6.735, 9.248, 6.762], [0.709, 3.556, 4.401], [2.992, 9.155, 10.162], [10.041, 7.113, 8.1], [2.541, 6.393, 9.551], [0.178, 3.447, 9.989], [8.893, 4.836, 10.652], [5.765, 8.075, 0.63], [3.972, 4.888, 7.719], [7.522, 6.597, 9.036], [1.671, 8.752, 4.32], [10.631, 0.913, 8.447], [4.649, 3.62, 0.867], [2.999, 7.374, 0.863], [4.355, 3.351, 4.932], [1.752, 4.614, 0.739], [8.026, 6.777, 1.487], [10.5, 8.122, 5.637], [2.078, 0.614, 9.18], [6.667, 7.403, 3.84], [0.203, 6.323, 10.49], [10.693, 5.664, 5.631], [8.067, 9.511, 2.07], [5.697, 0.818, 5.447], [9.221, 8.112, 10.746], [3.507, 7.035, 3.393], [4.657, 2.365, 7.252], [6.812, 3.813, 6.458], [6.655, 3.518, 9.422], [3.356, 9.586, 2.177], [3.612, 10.036, 7.399], [5.162, 10.654, 0.612], [2.502, 1.858, 3.856], [4.856, 1.323, 2.756], [8.16, 10.678, 4.843], [5.5, 9.617, 9.241], [2.856, 3.4, 9.488], [2.885, 1.243, 1.049]], "Ta": [[7.191, 5.593, 2.685], [4.758, 1.823, 0.918], [3.987, 1.532, 5.446], [7.926, 10.777, 6.661], [9.202, 6.525, 9.762], [6.348, 0.09, 9.985]], "Ti": [[10.216, 2.73, 8.751], [10.824, 8.618, 7.359], [2.211, 7.944, 2.467], [0.773, 4.379, 6.091], [2.772, 9.335, 5.687], [2.66, 6.206, 7.668], [5.057, 6.836, 4.391], [4.999, 4.195, 6.432], [1.438, 7.733, 10.679], [0.942, 6.96, 5.048], [1.532, 4.714, 10.075], [7.458, 2.773, 7.779], [7.748, 3.268, 10.834], [3.397, 1.978, 8.669], [2.74, 0.421, 2.65], [5.085, 8.873, 7.569], [7.657, 8.528, 0.726], [4.232, 9.081, 0.515], [2.215, 9.995, 8.69], [0.622, 0.996, 6.911], [0.43, 1.812, 3.792]]}}, "structure_relaxed_by_dft": {"cubic_cell_side_angstrom": 11.018, "positions_angstrom": {"Ba": [[10.078, 9.479, 3.483], [8.105, 6.226, 6.266], [7.588, 2.367, 4.011], [10.429, 4.789, 1.894], [3.043, 4.3, 2.948], [5.887, 9.916, 3.425], [4.996, 5.736, 10.288], [10.37, 10.873, 10.829]], "O": [[9.974, 2.156, 2.69], [8.35, 4.966, 3.919], [0.847, 6.704, 3.211], [0.853, 0.207, 2.571], [2.448, 1.37, 6.706], [4.625, 1.362, 9.928], [9.005, 3.921, 7.796], [1.978, 7.702, 6.681], [3.435, 10.709, 4.618], [8.345, 1.619, 6.56], [2.182, 5.487, 5.533], [6.792, 0.741, 8.254], [0.865, 8.55, 1.143], [1.162, 5.062, 7.847], [5.427, 5.324, 3.07], [4.455, 7.297, 8.059], [0.619, 8.888, 9.165], [8.708, 2.177, 9.642], [10.827, 0.788, 5.142], [0.259, 2.815, 6.975], [6.761, 1.672, 0.304], [4.438, 8.359, 5.4], [5.358, 5.787, 5.765], [7.426, 4.118, 1.486], [9.22, 9.94, 7.294], [1.056, 10.076, 6.946], [7.826, 10.141, 10.434], [6.69, 9.134, 6.894], [0.657, 3.538, 4.305], [2.916, 9.078, 10.101], [9.747, 7.202, 8.132], [2.493, 6.332, 9.515], [0.129, 3.365, 10.052], [8.918, 4.847, 10.494], [5.737, 8.067, 0.808], [3.95, 4.838, 7.737], [7.402, 7.058, 9.782], [1.712, 8.752, 4.283], [10.633, 0.943, 8.391], [4.638, 3.612, 0.895], [3.024, 7.336, 0.815], [4.421, 3.208, 4.94], [1.779, 4.606, 0.752], [8.218, 6.801, 1.482], [10.498, 8.137, 5.667], [2.067, 0.556, 9.22], [6.753, 7.338, 3.856], [0.185, 6.303, 10.498], [10.647, 5.685, 5.561], [8.024, 9.534, 1.947], [5.748, 0.611, 5.633], [9.475, 8.279, 10.884], [3.488, 6.958, 3.38], [4.581, 2.295, 7.273], [6.78, 3.783, 6.526], [6.612, 3.716, 9.361], [3.356, 9.555, 2.101], [3.61, 9.951, 7.383], [5.259, 10.685, 0.733], [2.48, 1.764, 3.898], [5.195, 1.48, 2.863], [8.055, 10.613, 4.74], [5.347, 9.582, 9.508], [2.77, 3.356, 9.452], [3.002, 1.23, 1.219]], "Ta": [[7.238, 5.67, 2.644], [4.846, 1.823, 1.044], [4.011, 1.411, 5.491], [7.637, 10.815, 6.518], [9.221, 6.691, 9.896], [6.373, 0.179, 10.01]], "Ti": [[10.274, 2.776, 8.64], [10.573, 8.762, 7.369], [2.256, 7.919, 2.418], [0.744, 4.389, 6.01], [2.883, 9.199, 5.658], [2.651, 6.135, 7.637], [5.07, 6.784, 4.332], [4.983, 4.096, 6.472], [1.462, 7.726, 10.647], [0.958, 6.987, 5.033], [1.484, 4.669, 10.074], [7.583, 2.782, 7.84], [7.729, 3.411, 10.71], [3.367, 1.907, 8.72], [2.632, 0.303, 2.727], [5.107, 8.859, 7.79], [7.692, 8.506, 0.593], [4.321, 9.118, 0.403], [2.147, 9.93, 8.632], [0.581, 0.945, 6.809], [0.351, 1.798, 3.714]]}}, "run_times": ["melt and quench on the learned potential PET-MAD-S 1.6 (with VASP's single points, to correct its pressure), 6 runs (100 to 102 atoms): 7,767 to 17,273 s each on 4 vCPUs (AMD EPYC).", "r²SCAN+rVV10 relaxation in VASP, 6 runs (100 to 102 atoms): 621 to 5,609 s each on 16 vCPUs (AMD EPYC, Intel Xeon).", "r²SCAN response to a field in VASP, 4 runs (100 to 102 atoms): 2,264 to 4,719 s each on 16 vCPUs (AMD EPYC).", "r²SCAN+rVV10 force constants in VASP, 4 runs (100 to 102 atoms): 715 to 2,508 s each on 16 vCPUs (AMD EPYC, Intel Xeon).", "r²SCAN+rVV10 elastic constants in VASP, 6 runs (100 to 102 atoms): 1,323 to 3,444 s each on 16 vCPUs (AMD EPYC, Intel Xeon).", "HSE06 levels in VASP, 4 runs (100 to 102 atoms): 321 to 469 s each on 16 vCPUs (AMD EPYC, Intel Xeon).", "r²SCAN optical spectrum in VASP, 4 runs (100 to 102 atoms): 921 to 1,343 s each on 16 vCPUs (AMD EPYC, Intel Xeon)."]}